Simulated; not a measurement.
{"formula": "Ba3Sn4Bi", "space_group": "I4/mcm", "property": "electric field gradients and quadrupole couplings", "method": {"name": "r²SCAN", "program": "dft", "known_error": "In our tests on 74 crystals, 83 quadrupole couplings of various elements lay typically 10% from the measured ones, and within 25% four times in five, though small ones can be far off."}, "notes": ["The gradients are for atoms at rest. Vzz is the tensor's principal value of largest size. A coupling is the size of eQVzz/h, for the isotope's tabulated quadrupole moment Q (Stone, IAEA, INDC(NDS)-0833, 2021, and for Bi arXiv:2503.19488). A site's number counts its element's sites in the structure's order. The gradients are calculated with harder PAW data than usual, which can change the gradients at elements other than Bi by about a tenth.", "Spin–orbit coupling is left out, which can move the gradients at and beside Sn and Bi. In our tests it moved some heavy elements' by next to nothing, and Bi's in Bi₂Se₃ by over half."], "caution": "Some of these results are doubtful; see the notes after them.", "structure": {"cell": {"a": 9.287, "c": 13.468}, "sites": [["Ba", "4a", 0, 0, 0.25], ["Ba", "8h", 0.1627, 0.6627, 0], ["Sn", "16l", 0.1419, 0.6419, 0.3026], ["Bi", "4c", 0, 0, 0]], "relaxed_in": "r²SCAN", "starting_structure": "a calculated one from the Materials Project"}, "values": {"sites": {"Ba1": {"Vzz_1e21_V_per_m2": -6.1, "asymmetry": 0.0, "isotope": "137Ba", "quadrupole_coupling_size_MHz": 34.8, "highest_NQR_line_MHz": 17.4}, "Ba2": {"Vzz_1e21_V_per_m2": -9.28, "asymmetry": 0.34, "isotope": "137Ba", "quadrupole_coupling_size_MHz": 53.0, "highest_NQR_line_MHz": 27.0}, "Sn": {"Vzz_1e21_V_per_m2": 7.91, "asymmetry": 0.26}, "Bi": {"Vzz_1e21_V_per_m2": 21.8, "asymmetry": 0.0, "Vzz_axis": "along c (towards a neighbouring Ba)", "isotope": "209Bi", "quadrupole_coupling_size_MHz": 222, "highest_NQR_line_MHz": 37.0}}}, "ground_state": {"method": "r²SCAN", "program": "dft", "energy_above_hull_meV_per_atom": 25, "magnetic_order": "none"}, "notes_on_the_results": {"notes": ["At Bi, a coarser mesh of k-points changes the gradient by 6%.", "By Löwdin's projections, Bi's p orbital along the axis of Vzz holds 1.16 electrons, and the two across it 1.27 each on average. These counts move charge from anions to cations, so they compare only between sites with like neighbours, and to about 0.03 electron. In our tests an imbalance of under 0.2 electron followed the gradient poorly.", "At Ba1, Ba2 and Sn, a coarser mesh of k-points may change the gradient by up to a quarter, or by 0.04 × 10²¹ V/m² where it is small."]}, "run_times": {"this_property": ["r²SCAN single point with electric field gradients, 2 runs (16 atoms, 800 eV cutoff): 34 s (200 k-points) and 55 s (7×7×7 k-mesh) on 16 vCPUs (AMD EPYC).", "r²SCAN single point (16 atoms, 200 k-points): 20 s on 16 vCPUs (AMD EPYC).", "Together these used 29 vCPU-minutes."]}}